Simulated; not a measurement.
{"formula": "MoO3", "space_group": "Pnma", "property": "a calculation that gave no result", "of": "the optical frequencies, with the atoms that move in each", "method": {"name": "lattice dynamics at Γ, starting from the crystal as relaxed in vdW-DF2", "program": "VASP 6.6.1", "in_general": "The harmonic frequencies at the zone centre of the primitive cell are calculated in the ground state's own method and magnetic order, for a metal or an insulator. They leave out the longitudinal shift, anharmonicity and the rest of the zone, so they can't show that a crystal is stable. Against 15 or more crystals' measurements, r²SCAN's and HSE06's highest frequency was typically 2 or 3% off, more if soft. Our DFT code gives the force constants, or VASP the forces on displaced atoms, from which our own scripts take them. The scripts impose the crystal's symmetry and the acoustic sum rule, and find the modes."}, "notes": ["Its times may leave out other runs that it had begun."], "structure": {"cell": {"a": 14.784, "b": 3.736, "c": 4.004}, "sites": [["Mo", "4c", 0.1036, 0.25, 0.0758], ["O", "4c", 0.0882, 0.25, 0.5161], ["O", "4c", 0.2181, 0.25, 0.0343], ["O", "4c", 0.4345, 0.25, 0.4989]], "relaxed_in": "vdW-DF2", "starting_structure": "a measured one from the Crystallography Open Database"}, "notes_on_the_results": {"notes": ["VASP's energy converged, but its forces still moved by over 0.0005 eV/Å between restarts, which our script counted as an unconverged SCF. That test of ours is probably too strict here."]}, "run_times": {"this_calculation": ["VASP, vdW-DF2 forces in one displaced cell for Γ phonons, 2 runs (16 atoms, 64 k-points): 3.3 to 3.5 min each on 16 vCPUs (Intel Xeon).", "VASP, vdW-DF2 forces in one displaced cell for Γ phonons, with its SCF unconverged (16 atoms, 64 k-points): 4.4 min on 16 vCPUs (AMD EPYC).", "Together these used 3.0 vCPU-hours."]}}